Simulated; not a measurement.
{"formula": "Ca6Rh2N", "space_group": "P2_1/c", "property": "electric field gradients and quadrupole couplings", "method": {"name": "r²SCAN", "program": "dft", "known_error": "In our tests on 74 crystals, 83 quadrupole couplings of various elements lay typically 10% from the measured ones, and within 25% four times in five, though small ones can be far off."}, "notes": ["The gradients are for atoms at rest. Vzz is the tensor's principal value of largest size. A coupling is the size of eQVzz/h, for the isotope's tabulated quadrupole moment Q (Stone, IAEA, INDC(NDS)-0833, 2021). A site's number counts its element's sites in the structure's order."], "caution": "Some of these results are doubtful; see the notes after them.", "structure": {"cell": {"a": 6.549, "b": 7.356, "c": 11.341, "beta": 124.18}, "sites": [["Ca", "4e", 0.1168, 0.0401, 0.2388], ["Ca", "4e", 0.2113, 0.7063, 0.0594], ["Ca", "4e", 0.3638, 0.1567, 0.0601], ["Rh", "4e", 0.2828, 0.1019, 0.7505], ["N", "2a", 0, 0, 0]], "relaxed_in": "r²SCAN", "starting_structure": "a calculated one from the Alexandria database"}, "values": {"sites": {"Ca1": {"Vzz_1e21_V_per_m2": -3.82, "asymmetry": 0.86, "isotope": "43Ca", "quadrupole_coupling_size_MHz": 3.77, "highest_NQR_line_MHz": 0.744}, "Ca2": {"Vzz_1e21_V_per_m2": -4.26, "asymmetry": 0.77, "isotope": "43Ca", "quadrupole_coupling_size_MHz": 4.21, "highest_NQR_line_MHz": 0.844}, "Ca3": {"Vzz_1e21_V_per_m2": -3.37, "asymmetry": 0.45, "isotope": "43Ca", "quadrupole_coupling_size_MHz": 3.33, "highest_NQR_line_MHz": 0.698}, "Rh": {"Vzz_1e21_V_per_m2": 3.25, "asymmetry": 0.53}, "N": {"Vzz_1e21_V_per_m2": 0.8, "asymmetry": 0.62, "Vzz_axis": "towards a neighbouring Ca", "isotope": "14N", "quadrupole_coupling_size_MHz": 0.395, "highest_NQR_line_MHz": 0.357}}}, "ground_state": {"method": "r²SCAN", "program": "dft", "energy_above_hull_meV_per_atom": 45, "magnetic_order": "none"}, "notes_on_the_results": {"notes": ["At N, a coarser mesh of k-points changes the gradient by 8%.", "By Löwdin's projections, N's p orbital along the axis of Vzz holds 1.44 electrons, and the two across it 1.45 each on average. These counts move charge from anions to cations, so they compare only between sites with like neighbours, and to about 0.03 electron. In our tests an imbalance of under 0.2 electron followed the gradient poorly.", "At Ca1, Ca2, Ca3 and Rh, a coarser mesh of k-points may change the gradient by up to a quarter, or by 0.04 × 10²¹ V/m² where it is small.", "Where the asymmetry is near 1, Vzz's sign and axis say little."]}, "run_times": {"this_property": ["r²SCAN single point with electric field gradients, 2 runs (18 atoms): 16 s (200 k-points) and 41 s (420 k-points) on 16 vCPUs.", "r²SCAN single point (18 atoms, 200 k-points): 45 s on 16 vCPUs (Intel Xeon).", "Together these used 27 vCPU-minutes."]}}